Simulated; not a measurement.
{"formula": "La2MnAgAs2O2", "space_group": "P-4m2", "property": "electric field gradients and quadrupole couplings", "method": {"name": "r²SCAN", "program": "dft", "known_error": "In our tests on 74 crystals, none a known magnet or with a U, 83 quadrupole couplings lay typically 10% from the measured ones, but small ones can be far off, and in four salts with nearly degenerate d orbitals Fe's Mössbauer splittings were mostly 1.6 to 3 times too large."}, "notes": ["The gradients are for atoms at rest. Vzz is the tensor's principal value of largest size. A coupling is the size of eQVzz/h, for the isotope's tabulated quadrupole moment Q (Stone, IAEA, INDC(NDS)-0833, 2021). A site's number counts its element's sites in the structure's order.", "The gradients are those of the magnetic state, whose order, uneven filling of the orbitals or slight distortion can give a site a gradient or an asymmetry that the structure's symmetry forbids. Where it makes a site's atoms differ, the largest is given. An NQR line leaves out the hyperfine field of that order, which would split it.", "The remaining notes are on the crystal's structure and ground state.", "r²SCAN can give a metal moments that are too large, or that the real one lacks, and can choose the wrong order."], "structure": {"cell": {"a": 4.142, "c": 9.135}, "sites": [["La", "2g", 0, 0.5, 0.3696], ["Mn", "1a", 0, 0, 0], ["Ag", "1b", 0.5, 0.5, 0], ["As", "2g", 0, 0.5, 0.8268], ["O", "1c", 0.5, 0.5, 0.5], ["O", "1d", 0, 0, 0.5]], "relaxed_in": "r²SCAN", "starting_structure": "a calculated one from the Open Quantum Materials Database"}, "values": {"sites": {"La": {"Vzz_1e21_V_per_m2": 9.78, "asymmetry": 0.09, "isotope": "139La", "quadrupole_coupling_size_MHz": 48.7, "highest_NQR_line_MHz": 10.4}, "Mn": {"Vzz_1e21_V_per_m2": 0.89, "asymmetry": 0.0, "isotope": "55Mn", "quadrupole_coupling_size_MHz": 7.08, "highest_NQR_line_MHz": 2.12}, "Ag": {"Vzz_1e21_V_per_m2": 1.8, "asymmetry": 0.0}, "As": {"Vzz_1e21_V_per_m2": 5.86, "asymmetry": 0.52, "Vzz_axis": "at right angles to c", "isotope": "75As", "quadrupole_coupling_size_MHz": 44.1, "highest_NQR_line_MHz": 23.0}, "O1": {"Vzz_1e21_V_per_m2": 0.59, "asymmetry": 0.0, "isotope": "17O", "quadrupole_coupling_size_MHz": 0.367, "highest_NQR_line_MHz": 0.11}, "O2": {"Vzz_1e21_V_per_m2": 0.48, "asymmetry": 0.0, "isotope": "17O", "quadrupole_coupling_size_MHz": 0.298, "highest_NQR_line_MHz": 0.089}}}, "ground_state": {"method": "r²SCAN", "program": "dft", "energy_above_hull_meV_per_atom": 36, "magnetic_order": "ferromagnetic"}, "notes_on_the_results": {"notes": ["By Löwdin's projections, As's p orbital along the axis of Vzz holds 1.35 electrons, and the two across it 1.41 each on average. These counts move charge from anions to cations, so they compare only between sites with like neighbours, and to about 0.03 electron. In our tests an imbalance of under 0.2 electron followed the gradient poorly.", "At La, Mn, Ag, O1 and O2, a coarser mesh of k-points may change the gradient by up to a quarter, or by 0.04 × 10²¹ V/m² where it is small."]}, "run_times": {"this_property": ["r²SCAN single point with electric field gradients, 2 runs (8 atoms, spin-polarised): 39 s (1,210 k-points) and 85 s (2,400 k-points) on 16 vCPUs (AMD EPYC).", "r²SCAN single point (8 atoms, 864 k-points, spin-polarised): 59 s on 16 vCPUs (AMD EPYC).", "Together these used 49 vCPU-minutes."]}}